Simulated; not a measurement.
{"formula": "TlV3O6(SeO3)2", "space_group": "P6_3", "property": "refractive index and optical absorption", "method": {"name": "r²SCAN by independent particles, moved to HSE06's gap, without excitons, local fields, phonons or spin–orbit coupling", "program": "dft", "known_error": "In our tests on 54 crystals with direct gaps over 1.2 eV, it missed the refractive index measured below the gap by 3% on average, while Abbe numbers were about a quarter too high, and absorption near the edge was often only half the measured."}, "notes": ["Local fields would lower the index and the absorption most for light polarised perpendicular to its layers. In our tests on four layered semiconductors, that index less the one within the layers was 0.2 to 0.6 too high, so a large birefringence may be half the real one, and a small one many times too small or of the wrong sign. If p, d or f levels of Tl form a band edge, spin–orbit coupling mixes them, which can brighten a weak or forbidden transition, though not one that parity forbids.", "The onsets share the error of HSE06's gap. In our tests on 25 oxides of early transition metals to which it gave 2 to 4 eV, HSE06 missed the measured gap, mostly an edge of absorption, by 0.4 eV on average, and was usually too wide.", "The remaining notes are on the crystal's structure and ground state.", "In our tests on thirteen oxides of pentavalent V, the gap in r²SCAN was from 13% narrower than the measured one to 30% wider, and more often wider."], "caution": "The crystal's structure or ground state is in some doubt; see the notes after the results.", "structure": {"cell": {"a": 7.096, "c": 11.607}, "sites": [["Tl", "2b", "1/3", "2/3", -0.0379], ["V", "6c", 0.1233, 0.334, 0.3203], ["Se", "2a", 0, 0, 0.1013], ["Se", "2b", "1/3", "2/3", 0.5438], ["O", "6c", 0.0801, 0.5383, 0.2956], ["O", "6c", 0.1174, 0.8662, 0.1653], ["O", "6c", 0.1224, 0.8699, 0.8529], ["O", "6c", 0.1983, 0.7825, 0.4813]], "relaxed_in": "r²SCAN", "starting_structure": "a measured one from the Crystallography Open Database"}, "values": {"refractive_index_at_long_wavelengths": 2.16, "electronic_permittivity": 4.69, "refractive_index_at_589_nm": 2.25, "refractive_index_at_589_nm_by_polarisation": {"across c": 2.35, "along c": 2.05}, "birefringence_at_long_wavelengths": 0.269, "birefringence_at_589_nm": 0.301, "abbe_number": 18, "onset_of_direct_absorption_at_1_per_μm_eV": 4.08, "onset_above_band_gap_eV": 0.09, "onset_of_direct_absorption_at_10_per_μm_eV": 4.39, "direct_absorption_at_589_nm_per_μm": 0, "efficiency_of_an_ideal_solar_cell_0.5_μm_thick_by_direct_absorption_percent": 0.0}, "ground_state": {"method": "r²SCAN", "program": "dft", "energy_above_hull_meV_per_atom": 0, "magnetic_order": "none"}, "notes_on_the_results": {"notes": ["Every transition is moved up by 1.14 eV, which makes the least direct gap 4.05 eV, as in HSE06. The band gap in HSE06 is 3.99 eV, and without phonons nothing is absorbed between the two.", "The transition across r²SCAN's least direct gap, at M, is weak: its Kane energy 2|p|²/m is 0.03 eV, as a mean over polarisations (0.00 across c and 0.07 along c). That is summed over the 2 transitions within about 0.03 eV of the lowest. The first transition at that point whose mean Kane energy is 1 eV or more lies 0.77 eV higher.", "The polarisations' onsets lie close together: their spread, from where one reaches 1 per μm to where all do, is 0.03 eV.", "Up to 11 eV, the mean ε₂, smoothed by 0.1 eV, has peaks of 8.3 at 5.1 eV, 5.3 at 7.4 eV and 5.1 at 8.8 eV.", "The remaining notes are on the crystal's structure and ground state.", "The crystal's relaxation moved far from the starting structure."]}, "run_times": {"this_property": ["HSE06 single point with band energies (36 atoms, 32 k-points, bands at 2 k-points): 90 s on 16 vCPUs (AMD EPYC).", "r²SCAN single point with independent-particle optics (36 atoms, 48 k-points, 294 bands, k·p interpolation between the k-points): 2.4 min on 4 vCPUs (AMD EPYC).", "r²SCAN single point with independent-particle optics (36 atoms, 48 k-points, 1 k-point for the optics, 87 empty bands): 72 s on 4 vCPUs (AMD EPYC).", "Together these used 38 vCPU-minutes."]}}